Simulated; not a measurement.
{"formula": "Cu2RuO5", "space_group": "C2/m", "property": "lattice thermal conductivity", "of": {"temperature_K": 300}, "method": {"name": "harmonic phonons by finite displacements in r²SCAN", "program": "Our DFT code for the forces and phonopy 4.13 for the interpolation, with our own scripts for the force constants and sums", "known_error": "In our tests of r²SCAN, 11 of 136 crystals with a measured structure had an imaginary mode, and in 7 crystals whose lowest mode was at 20i to 73i cm⁻¹, VASP's lay within 9 cm⁻¹ of it."}, "notes": ["The electrons are smeared by 0.15 eV, which weakens any anomaly that comes from the Fermi surface.", "The k-points can move a metal's low modes far: in our tests a denser mesh raised one by half in one metal, and made a large imaginary one real in another.", "The spectrum is that of this magnetic state, and weak moments that the real metal lacks could hide an instability.", "Wavevectors q are in the reciprocal axes of the conventional cell.", "The remaining notes are on the crystal's structure and ground state.", "r²SCAN binds monovalent Cu in oxides too weakly against divalent Cu and the metal, by about 0.1 eV for each Cu atom in our test against measurement. So it makes Cu₂O unstable against CuO and Cu, though the real one is stable.", "r²SCAN can choose the wrong magnetic order, or give one to a crystal that really has none."], "caution": "The crystal's structure or ground state is in some doubt; see the notes after the results.", "structure": {"cell": {"a": 9.551, "b": 6.343, "c": 8.154, "beta": 121.36}, "sites": [["Cu", "4e", 0.25, 0.25, 0], ["Cu", "4i", 0.0502, 0, 0.1997], ["Ru", "4i", 0.391, 0, 0.6848], ["O", "4i", 0.156, 0, 0.0367], ["O", "4i", 0.2547, 0, 0.4352], ["O", "4i", 0.3033, 0, 0.8266], ["O", "8j", 0.0302, 0.2792, 0.7615]], "relaxed_in": "r²SCAN", "starting_structure": "a calculated one from the Open Quantum Materials Database"}, "values": {"conductivity_W_per_m_K": null}, "ground_state": {"method": "r²SCAN", "program": "our DFT code", "energy_above_hull_meV_per_atom": 110, "magnetic_order": "antiferromagnetic"}, "notes_on_the_results": {"notes": ["No conductivity was calculated, since the Boltzmann equation needs every phonon to be real.", "There are imaginary modes at 1 of the 6 wavevectors that were calculated. The lowest calculated mode is 14i cm⁻¹ at the zone-boundary point q = (1, 0, 0). It has 62% of its kinetic energy on Cu, 26% on O and 12% on Ru, and moves the atoms mostly along b. So in r²SCAN the crystal would distort at 0 K, but that functional can invent such a mode in a magnetic metal. In our test it gave a stable ferromagnet (hcp Co) a mode of about 250i cm⁻¹ in two codes, where PBEsol has a real one at 266 cm⁻¹.", "The remaining notes are on the crystal's structure and ground state.", "Against the structure on which the magnetic orders were first compared, the lowest one's relaxation shifts atoms by up to 0.15 Å.", "Without a U, the gap in r²SCAN of a compound with moments on an open d shell can be several times too narrow.", "The ground state leaves out spin–orbit coupling, which is strong on Ru, and can change or remove the moments, and with them the order and any gap."]}, "run_times": {"this_property": ["Our DFT code, r²SCAN single point, 188 runs (spin-polarised): from 46 s (32 atoms, 128 k-points) to 5.1 min (64 atoms, 128 k-points) on 16 vCPUs (AMD EPYC), summing to 8.1 h.", "phonopy, phonon spectrum and thermal properties from given force constants (16 atoms): 3 s on 4 vCPUs (Intel Xeon).", "phonopy, phonon density of states from given force constants (16 atoms): 3 s on 4 vCPUs (Intel Xeon).", "Together these used 130 vCPU-hours."]}}